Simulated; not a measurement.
{"formula": "KNiGa2(PO4)3·2H2O", "space_group": "C2/c", "property": "lattice thermal conductivity", "of": {"temperature_K": 600}, "method": {"name": "the phonons' Boltzmann equation with three-phonon, four-phonon and isotope scattering but none by spins, and wave-like tunnelling between branches, on forces from r²SCAN+U", "program": "The DFT code, phono3py 4.13 and FourPhonon 1.3, with our own scripts for the force constants", "known_error": "In our tests near 300 K, some in PBEsol, crystals that were too anharmonic for this method or had imaginary modes came out at 0.3 to 4 times the measured value."}, "notes": ["The forces are those of the ferromagnetic state that was calculated, at 0 K. Heat that the spins carry is left out, and so is their scattering of phonons. That scattering would lower the lattice's part, above all where the spins are disordered. In our test at 300 K, MnF₂, MnO and MnTe, and NiO and Fe₂O₃ with a U, came out at 0.7 to 1.4 times their measured conductivities, but Cr₂O₃ at 3.4 times.", "Wavevectors q are in the reciprocal axes of the conventional cell.", "The remaining notes are on the crystal's structure and ground state.", "In our tests on oxides of divalent Mn or Ni, the gap in r²SCAN with a U was mostly too narrow, by up to 1.8 eV.", "r²SCAN+U can choose the wrong magnetic order, or give one to a crystal that really has none."], "caution": "Some of these results are doubtful; see the notes after them.", "structure": {"cell": {"a": 13.237, "b": 10.138, "c": 8.839, "beta": 107.56}, "sites": [["K", "4e", 0, 0.1356, 0.25], ["Ni", "4e", 0, 0.7748, 0.25], ["Ga", "8f", 0.172, 0.4248, 0.5687], ["H", "8f", 0.1403, 0.2763, 0.0462], ["H", "8f", 0.1436, 0.128, 0.9975], ["P", "4e", 0, 0.5014, 0.25], ["P", "8f", 0.2095, 0.1265, 0.6806], ["O", "8f", 0.0576, 0.4086, 0.3852], ["O", "8f", 0.0737, 0.4007, 0.7004], ["O", "8f", 0.099, 0.1005, 0.6905], ["O", "8f", 0.0966, 0.2037, 0.9878], ["O", "8f", 0.2049, 0.4098, 0.1606], ["O", "8f", 0.2243, 0.0426, 0.5433], ["O", "8f", 0.2372, 0.2716, 0.6591]], "relaxed_in": "r²SCAN+U (U = 2.4 eV on Ni)", "starting_structure": "a measured one from the Crystallography Open Database"}, "values": {"conductivity_W_per_m_K": null}, "ground_state": {"method": "r²SCAN+U", "program": "dft", "energy_above_hull_meV_per_atom": 0, "magnetic_order": "ferromagnetic", "kind_of_order_is_decided_in_this_method": false}, "notes_on_the_results": {"notes": ["The conductivity isn't settled, since the calculation gives its phonons a mean width of 13.3% of their frequencies, which is too wide for the method, whose limit is 8%. That width may be the method's error, since the crystal has stiff bonds, with phonons up to 3583 cm⁻¹, and where such bonds swing, as in a molecular ion, this method can overstate four-phonon scattering. Without four-phonon scattering, whose calculated rates are unsure once they are so high, the mean width would be 4.8%. The fitted force constants give no imaginary phonon.", "The solution itself came to 1.28 W/(m K), as a mean over directions. That and the figures below may be far off, and count as no values. In our tests, crystals that were too anharmonic mostly came out at 0.4 to 0.9 times their measured conductivities, but CuI at 4 times. The force constants were fitted to the forces in 70 randomly displaced supercells, with Born charges found by perturbation theory with PBEsol+U, on the crystal as relaxed in that, with a U of 6.2 eV on Ni.", "By direction, the solution came to 1.28 W/(m K) along a, 1.29 along b and 1.29 along c, and its principal values are 1.21, 1.29 and 1.32. The lowest lies 34° from the normal to b and c.", "The heat capacity is 2.96 MJ/(m³ K). In displacements as large as classical thermal motion's, the cubic forces are 20% of the harmonic ones. The strongest bonds set that figure, which says little of a loosely held atom. Over all the modes, most of which carry little heat, the phonons' widths are on average 13.3% of their frequencies, and would be 4.8% without four-phonon scattering. Four-phonon collisions make 30% of the scattering of those that carry the heat.", "Half of the heat is carried by phonons below 55 cm⁻¹, and nine tenths below 283, in a spectrum that reaches 3583 and whose widest gap runs from 1660 to 3416. Half is carried by free paths of over 4.4 nm, in modes that hold 0.38% of the heat capacity. Half is carried by phonons that are faster than 2.8 km/s, and half by those that live longer than 1.6 ps. These medians follow whichever modes still carry the heat, so more scattering can raise them.", "By frequency, in steps of 50 cm⁻¹ from zero, the shares of the heat are 45, 25, 7, 6, 4, 3, 1, 2, 1 and 1%, with 4% above 500. By branch, counted from the lowest at each wavevector, the first 6 carry 26, 10, 8, 13, 8 and 1%, and the other 144 together 34%.", "These are the 8 modes with the largest shares of the heat on this mesh of 90 wavevectors, each with its number of equivalent wavevectors, its frequency, speed and lifetime, and their joint share: branch 1 at q = (0, 0, 1/5), ×2, 25 cm⁻¹, 3.2 km/s, 17 ps, 9.7%; branch 1 at q = (1/3, 0, 0), ×2, 30 cm⁻¹, 3.2 km/s, 7.6 ps, 5.0%; branch 5 at q = (0, 1/3, 0), ×2, 60 cm⁻¹, 4.7 km/s, 2.3 ps, 4.7%; branch 1 at q = (0, 1/3, 0), ×2, 33 cm⁻¹, 2.9 km/s, 4.6 ps, 3.5%; branch 4 at q = (1/3, 0, 0), ×2, 48 cm⁻¹, 5.2 km/s, 1.8 ps, 3.2%; branch 2 at q = (1/3, 0, 0), ×2, 33 cm⁻¹, 3.5 km/s, 3.9 ps, 3.2%; branch 1 at q = (1/3, 0, −1/5), ×2, 31 cm⁻¹, 3.0 km/s, 5.3 ps, 3.2%; branch 4 at q = (1/3, 1/3, −1/5), ×4, 53 cm⁻¹, 3.3 km/s, 2.0 ps, 2.8%. The modes nearest Γ also stand for the longer waves that the mesh misses, so their shares, and those of the lowest frequencies, depend on the mesh. The four-phonon rates are sampled at random, so the lifetime and share of a mode that is scattered mostly that way can be far off.", "It would be 17% higher without four-phonon scattering, the same with one isotope of each element, and the same by relaxation times. Tunnelling between modes gives 68% of it, or 0.87 W/(m K), which is left out of the shares of the heat above. Our own correction for the longest sound waves, which phono3py's mesh samples poorly, gives 6% of the conductivity. In grains of 100 nm, whose walls scatter every phonon, it is 1.23 W/(m K), or 96% as much. That includes 0.87 W/(m K) of tunnelling, which was calculated again with the walls' scattering added to the modes' widths. Of the heat in those grains, tunnelling aside, half is carried below 59 cm⁻¹ and nine tenths below 321, and the lowest three branches carry 40%. With tunnelling, the conductivity within such a grain is 1.25 W/(m K) along a, 1.26 along b and 1.23 along c. Tunnelling isn't calculated again for the mean values without four-phonon scattering and with one isotope of each element, but is held at 0.87 W/(m K).", "By the fitted force constants, the lowest optical mode at Γ is 45 cm⁻¹, with 97% of its kinetic energy on K; and the lowest mode of the waves that double the cell, at the zone-boundary point q = (1, 0, 0), is 38 cm⁻¹, with 77% of its kinetic energy on K and 16% on O. Under 40 cm⁻¹ the fit can be off by tens of cm⁻¹, and can hide a weak instability. A mode can be low because its atoms are heavy, so these shares needn't show which atom is held most loosely.", "At 600 K its phonons are strongly damped. Heat then also shifts their frequencies, which is left out, and can change the value by a third or more. The widths and the four-phonon share may be too high, and the conductivity too low, since the crystal has stiff bonds, with phonons up to 3583 cm⁻¹, and where such bonds swing, as in a molecular ion, this method can overstate four-phonon scattering. Hydrogen's zero-point motion is large, and its effect on the force constants is left out. In our test, r²SCAN gave LiH 1.5 times its measured conductivity, and NaH 3 times a pressed pellet's.", "A separate calculation of its harmonic spectrum, by frozen waves, found no imaginary mode at its own wavevectors.", "The remaining notes are on the crystal's structure and ground state.", "The magnetic order is undecided, since the lowest states are too close to rank with confidence.", "The gap depends on the order: in r²SCAN+U and on the same k-points, another state, with opposed spins and no net moment, has a gap that is 0.06 eV wider."]}, "run_times": {"this_property": ["Drawing of randomly displaced supercells: 9 s on 4 vCPUs (Intel Xeon).", "r²SCAN+U single point, 74 runs (spin-polarised): from 25 s (150 atoms, 2 k-points) to 5.3 min (250 atoms, 2 k-points) on 16 vCPUs, summing to 2.1 h.", "PBEsol+U single point, 2 runs (50 atoms, spin-polarised): 8 s (18 k-points) and 49 s (72 k-points) on 16 vCPUs.", "PBEsol+U relaxation (50 atoms, 18 k-points, spin-polarised, 6 steps): 42 s on 16 vCPUs (Intel Xeon).", "PBEsol+U single point with band energies, 2 runs (50 atoms, 72 k-points, spin-polarised): 29 s (bands at 5 k-points) and 72 s (bands at 59 k-points) on 16 vCPUs (Intel Xeon).", "PBEsol+U DFPT permittivity and Born charges with their ground state (50 atoms, 18 k-points, further k-points of its own for the field's response, spin-polarised): 2.3 min on 16 vCPUs (Intel Xeon).", "phono3py and FourPhonon, phonon Boltzmann transport with three-phonon scattering and randomly sampled four-phonon processes, after a fit of force constants to given forces (50 atoms, 90 three-phonon q-points): 27 min on 16 vCPUs (AMD EPYC).", "Together these used 42 vCPU-hours."]}}